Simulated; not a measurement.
{"material": "amorphous Hf₅₈Si₃₄Ta₈ oxide", "family": "amorphous high-κ oxides", "design": {"base": "Hf", "second": "Si", "second_percent": 34, "third": "Ta", "third_percent": 8, "fourth": null, "fourth_percent": 0, "nitrogen": 0}, "nominal_atomic_percent": {"Hf": 19.08, "O": 67.11, "Si": 11.18, "Ta": 2.63}, "method": "The learned potential PET-MAD-S 1.6 cooled 6 melts of about 101 atoms (starting temperature 4300 to 4500 K) at 94 to 98 K/ps, with its pressure corrected to DFT's, to 45% of their starting temperature, and then to 300 K in a few ps. r²SCAN+rVV10 then relaxed each glass's atoms and volume at 0 K. Springs kept the hot anions from pairing. So fast a quench leaves more disorder than a real glass has, and the composition may really crystallise or unmix. VASP then calculated the cells in r²SCAN+rVV10 at one k-point, without spin. A cell counts as relaxed if no force is over 0.15 eV/Å. A learned potential proposes how the ions follow a strain or a field, and directions in which it slides are pinned. That can leave one cell's modulus a fifth too high. The moduli are Voigt's averages, an upper bound. Neighbours are counted within 1.32 times the cation's usual distance to its three nearest anions, and their means are over the cations. The mean bond length averages each kind of bond's median. The formation energy is from the elements' crystals and molecules, whose runs had their own cutoff and k-meshes, with no correction. The electrons' responses are plain r²SCAN's. The spectrum is of independent electrons on a finer mesh, with the empty bands raised by HSE06's shift. Tauc's line is fitted where α is 30,000 to 200,000 per cm, and no gap is given where it ends well below the cells' lowest transitions. The index is at 633 nm, from ε∞ in a finite field, with that spectrum's dispersion.", "check_against_measurements": {"summary": "Against measurements on dense films and bulk glasses of oxides and oxynitrides, this method's mean error, and its root-mean-square error in a change, were: density 1% low and 5% (45 cases); Young's modulus 18% low and 21% (29 cases); index 1% high and 3% (34 cases); dielectric constant κ 3% low and 37% (76 cases); Tauc gap 13% low and 23% (31 cases, and 1 with no value). Over amorphous materials of all sorts, they were 1% high and 2% for 50 bond lengths, and 1% high and 13% for 53 coordination numbers. No formation energy or thermal conductivity was compared.", "properties": {"density": {"bar": "met", "least_change_taken_as_resolved": "12%"}, "Young's modulus": {"bar": "missed, with an error in a change of 21% (23% among films), against a bar of 11% and 64% for predicting no change", "least_change_taken_as_resolved": "26%"}, "refractive index": {"bar": "missed, with an error in a change of 4.1% among films, against a bar of 3.5% and 19% for predicting no change", "least_change_taken_as_resolved": "7%"}, "dielectric constant κ": {"bar": "missed, with an error in a change of 37% (45% among films), against a bar of 15% and 90% for predicting no change", "least_change_taken_as_resolved": "57%"}, "Tauc gap": {"bar": "missed, with an error in a change of 23%, against a bar of 9% and 39% for predicting no change", "least_change_taken_as_resolved": "26%"}, "mean bond length": {"bar": "missed, with an error in a change of 2.7% among films, against a bar of 2% and 22% for predicting no change", "least_change_taken_as_resolved": "4%"}, "mean coordination number": {"bar": "missed, with an error in a change of 13% (15% among films), against a bar of 10% and 69% for predicting no change", "least_change_taken_as_resolved": "17%"}}}, "density_g_per_cm3": {"mean": 6.612, "standard_error": 0.086, "cells": 6}, "youngs_modulus_gpa": {"mean": 105.088, "standard_error": 2.482, "cells": 6}, "refractive_index": {"mean": 1.876, "standard_error": 0.013, "cells": 4}, "static_dielectric_constant": {"mean": 11.806, "standard_error": 0.264, "cells": 4}, "tauc_gap_ev": {"mean": 5.162, "standard_error": 0.107, "cells": 4}, "mean_coordination": {"mean": 5.39, "standard_error": 0.023, "cells": 6}, "mean_bond_length_angstrom": {"mean": 1.971, "standard_error": 0.003, "cells": 6}, "formation_energy_ev_per_atom": {"mean": -3.368, "standard_error": 0.006, "cells": 6}, "reuss_lower_bound_on_youngs_modulus_gpa": 94.505, "neighbours": {"Hf": {"O": {"number": 6.172, "median_distance_angstrom": 2.104}}, "O": {"Hf": {"number": 1.755, "median_distance_angstrom": 2.104}, "Si": {"number": 0.672, "median_distance_angstrom": 1.629}, "Ta": {"number": 0.216, "median_distance_angstrom": 1.957}}, "Si": {"O": {"number": 4.029, "median_distance_angstrom": 1.629}}, "Ta": {"O": {"number": 5.5, "median_distance_angstrom": 1.957}}}, "spectrum": {"note": "Near and below the gap it includes the defect states that so fast a quench leaves.", "photon_energy_ev": [4.2, 4.7, 5.2, 5.7, 6.2, 6.7, 7.2, 7.7, 8.2], "epsilon_2": [0.0, 0.002, 0.032, 0.194, 0.605, 1.218, 2.1, 2.94, 3.532]}, "notes_on_the_results": {"remarks": ["HSE06's highest filled and lowest empty levels at Γ, which may be a defect's, lie 4.71, 5.48, 4.92, 4.89 eV apart in the cells. It puts the six levels on each side of the gap 1.13 eV further apart, on average, than r²SCAN does.", "Tauc's line is fitted to the cells' mean r²SCAN spectrum of independent electrons, raised by that much, where α is 30,000 to 200,000 cm⁻¹. α first reaches 10,000 cm⁻¹ at 5.45 eV and 100,000 cm⁻¹ at 6.35 eV.", "The cells' own indices are 1.841, 1.901, 1.873, 1.890, and those cells' mean density is 6.690 g/cm³."]}, "run_times": ["melt and quench on the learned potential PET-MAD-S 1.6 (with VASP's single points, to correct its pressure), 6 runs (97 to 104 atoms): 3,607 to 11,008 s each on 4 vCPUs (AMD EPYC, Intel Xeon).", "r²SCAN+rVV10 relaxation in VASP, 6 runs (97 to 104 atoms): 282 to 589 s each on 16 vCPUs (AMD EPYC, Intel Xeon).", "r²SCAN response to a field in VASP, 4 runs (97 to 104 atoms): 1,844 to 4,782 s each on 16 vCPUs (AMD EPYC).", "r²SCAN+rVV10 force constants in VASP, 4 runs (97 to 104 atoms): 622 to 892 s each on 16 vCPUs (AMD EPYC).", "r²SCAN+rVV10 elastic constants in VASP, 6 runs (97 to 104 atoms): 1,134 to 1,559 s each on 16 vCPUs (AMD EPYC).", "HSE06 levels in VASP, 4 runs (97 to 104 atoms): 185 to 827 s each on 16 vCPUs (AMD EPYC).", "r²SCAN optical spectrum in VASP, 4 runs (97 to 104 atoms): 738 to 924 s each on 16 vCPUs (AMD EPYC)."]}